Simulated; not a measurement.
{"formula": "Mg2CuAu8", "space_group": "Immm", "property": "plasma frequency and Fermi velocity", "method": {"name": "r²SCAN", "program": "The DFT code and BoltzTraP2 26.3.1", "known_error": "In our tests on 28 metals, its plasma frequencies missed the measured ones by 13% in the median and were mostly too high, most of all in the magnets Fe and FeSn, at 1.7 and 2.6 times the measured."}, "notes": ["BoltzTraP2 interpolated the bands from 3306 irreducible k-points. The sums over the Fermi surface are at 300 K, without spin–orbit coupling. The plasma frequency is Drude's, unscreened. All electrons are taken to have one mean free path λ, which isn't calculated. Correlations that make electrons heavier are left out."], "structure": {"cell": {"a": 4.535, "b": 6.223, "c": 13.541}, "sites": [["Mg", "4i", 0, 0, 0.3081], ["Cu", "2a", 0, 0, 0], ["Au", "4h", 0, 0.2375, 0.5], ["Au", "4j", 0.5, 0, 0.1781], ["Au", "8l", 0, 0.2755, 0.1362]], "relaxed_in": "r²SCAN", "starting_structure": "a calculated one from the Alexandria database"}, "values": {"plasma_frequency_eV": 6.26, "rms_fermi_velocity_1e5_m_per_s": 9.74, "resistivity_times_mean_free_path_1e-16_ohm_m2": 12.9, "lowest_plasma_frequency_eV": 5.55, "highest_plasma_frequency_eV": 6.77, "resistivity_times_mean_free_path_along_best_axis_1e-16_ohm_m2": 11.3, "resistivity_times_mean_free_path_along_worst_axis_1e-16_ohm_m2": 15.6}, "ground_state": {"method": "r²SCAN", "program": "dft", "energy_above_hull_meV_per_atom": 51, "magnetic_order": "none"}, "notes_on_the_results": {"notes": ["The plasma frequency is 6.77 eV along a, 6.39 along b and 5.55 along c, with a root mean square of 6.26. On their own k-mesh, these sums have 0.27 states per eV and atom at the Fermi level.", "The resistivity times λ is 11.3 × 10⁻¹⁶ Ω m² along a, 12.6 along b and 15.6 along c, with a harmonic mean of 12.9."]}, "run_times": {"this_property": ["r²SCAN single point with band energies, 13 runs (11 atoms, 240 k-points): from 10 s (bands at 192 k-points) to 39 s (bands at 320 k-points) on 16 vCPUs, summing to 4.8 min.", "BoltzTraP2, band interpolation and Boltzmann transport, 4 runs (11 atoms, 6 bands): from 12 s (77 irreducible k-points) to 17 s (1,178 irreducible k-points) on 4 vCPUs (Intel Xeon), summing to 55 s.", "BoltzTraP2, band interpolation and Boltzmann transport (11 atoms, 6 bands, 3,306 irreducible k-points): 41 s on 32 vCPUs (Intel Xeon).", "Together these used 1.7 vCPU-hours."]}}